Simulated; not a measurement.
{"title": "A matched pair for the selective deposition of HfO₂: HfCpCl₃, with SiMe₃(NMe₂) as the inhibitor, on Cu(111) and on SiO₂", "precursor": "HfCpCl₃ [trichloro(cyclopentadienyl)hafnium]", "inhibitor": "SiMe₃(NMe₂) [(dimethylamino)trimethylsilane]", "co-reactant": "H₂O [water]", "series": ["Selective deposition: each precursor, after SiMe₃(NMe₂) [(dimethylamino)trimethylsilane], on two surfaces. The first is bare Cu(111), and the second is amorphous SiO₂ with 4.1 OH per nm²", "Selective deposition: HfCpCl₃ [trichloro(cyclopentadienyl)hafnium], after each inhibitor, on two surfaces. The first is bare Cu(111), and the second is amorphous SiO₂ with 4.1 OH per nm²"], "method": "Plane-wave PAW DFT, on periodic slabs. Learned potentials quenched any glass and proposed the poses and paths, and r²SCAN+rVV10 refined the lowest, so it gives the structures, bond lengths and charges. The other functionals' energies are single points on those structures, with hybrids only where the slab has a gap. A lower pose or path may exist, and only a few sorts of first reaction were searched. On a layer those were up to three sorts at what is left of the surface, and one attack on the inhibitor.", "known_errors": "Such calculations failed our test of whether they predict a measured selectivity. A kinetic rule, which we fixed beforehand, turned their energies into a call of growth on one surface, on the other, or with no selectivity. It was right for 22 of 50 published cases (44%), where always saying “no selectivity” is right for 25. Of the 25 selective cases it got 6 and had 3 backwards, and it called 9 of the other 25 selective. Where all the functionals agreed it was right for 19 of 38. On 24 further cases it got 11, as does that same guess. This tests the slabs, the energies and that rule together, and says nothing of any one energy's accuracy. The simpler comparisons of rates that are given here weren't tested themselves, and neither they nor the methods' agreement should be read as a forecast of whether or where a film grows. Each surface is one small, ideal patch, which is taken to stay as it is. A rate is that of the most reactive site that was found, however scarce, so a face with few such sites can seem as reactive as one with many. Steps, grain boundaries, dirt, later reactions, the precursor's decomposition in the gas and the growth of nuclei are left out, so a ratio of first steps' rates isn't a film's selectivity. This method's transition states missed our check against measurements: r²SCAN+rVV10 put 18 of 19, mostly of small molecules on silicon and metals, lower against the gas than experiments do, and was off by 0.38 eV on average (76% of their mean size, or 3.7 decades in a rate at 250 °C), and rev-vdW-DF2 by 0.30 eV (59%). A second check judged r²SCAN+rVV10's mean errors by pass marks that we fixed beforehand. Its measurements are mostly of small molecules, and its desorptions mostly of weakly bound ones, near 200 K. The 55 free-energy barriers to desorption from metals were 22% off, mostly too high, which passes, but is no better than guessing one value for all (rev-vdW-DF2 was 30% off, mostly too low, and misses). Without Au and Ag r²SCAN+rVV10's error is 32%, which would miss. The 31 on bare oxides and graphite were 18% off, which passes (rev-vdW-DF2 was 29% off, and misses). The 20 prefactors of desorption were 1.5 decades off, mostly too high, which only just passes, but is no better than guessing one value for all. The 16 free-energy barriers to a first reaction on metals were 26% off, mostly too low, which misses (rev-vdW-DF2 was 26% off, mostly too low, and misses). The 14 free-energy barriers to a layer's decomposition on metals were 51% off, mostly too high, which misses, and is no better than guessing one value for all (rev-vdW-DF2 was 50% off, and misses). The worst was four times too high, in a perfect layer that left its fragments no free site, and 3 more layers gave no value. The 10 chances that a precursor reacts at a collision were 4.2 decades off, too high in 8, which misses, and is no better than guessing one value for all (rev-vdW-DF2 was 4.0 decades off, too high in 8, and misses). About half of those references are our estimates from the dose that saturates a face, whereas the calculation is for its best site. The 12 chances that H₂ or CH₄ reacts at a collision with a metal were 1.6 decades off, too high in 12, which passes (rev-vdW-DF2 was 1.0 decades off, too high in 10, and passes). The 43 full layers' densities were 27% off, which misses. On metals the outcome was right for 42 of 43 molecules that react on heating, and 18 of 27 that leave whole, which misses. Another 5 of its slowest cases hadn't ended. No rate was checked for a precursor of Mo, Ru or Hf, on a native oxide, or for any precursor on a layer. The SiO₂ slab isn't in its lowest form. The values here count from the slab as it was prepared, unless they say otherwise.", "definitions": "Energies are electronic ones, in eV, with no zero-point term. A binding energy, a top and a reaction energy count from the surface and the molecule apart, and are negative where they lie lower. A reaction's top is its highest saddle, or what stands in for one, and its products may lie higher still. Its barrier is that top above the whole molecule's bound state, as it's given. No barrier was searched between that state and the gas or a path's start, so the desorption barrier is taken as the binding's size. A reaction's values are those of the site where its path was followed, and its product may lie lower at another. A table of the fastest reaction's rates takes each method's own fastest at each temperature. But on a layer each reaction's way in from the gas was followed too, and gives the top where it's the harder step. A layer's loss counts from the intact layer, with any co-reactant apart. It's that of one of the better-held molecules, so a weaker one may go sooner, and the last ones later. A method that has no value for it is given r²SCAN+rVV10's in the fates. Those and the uptakes are a freshly dosed layer's, before any co-reactant. A star marks what is bound to the surface, and ·H a molecule or ligand that has taken up a hydrogen.", "rates": {"about": "Rates are by transition-state theory, from each named method's energies on r²SCAN+rVV10's structures, with a value for each temperature. The spread is the range of the methods' logarithms. rev-vdW-DF2 and optB88-vdW are close kin, so their agreement shows little. Gases are ideal, with their translation, rigid rotation, symmetry number and spin. Calculated vibrations are r²SCAN+rVV10's harmonic ones, of the whole molecule and of the surface's light atoms that it engages. A small imaginary one counts as real, and any under 50 cm⁻¹ is raised to that. Estimated vibrations come from a rule of ours, which turns a gas's rigid motions into soft vibrations and is fitted to calculated ones, so their prefactors are only typical ones. On 919 calculated states, most of them outside that fit, it misses the free energy's thermal part by 12% on average (about 13-fold in a rate at 280 °C), and by far more with bulky ligands, so it's shifted to match a like calculated state where there is one. For a bulky precursor that is bonded or reacting on an insulator's layer, that shift instead comes from fits of ours to how tightly its structure is held, made on about 4,000 calculated states. With each face left out in turn, they miss those states' thermal part by 5% on average (about threefold in a rate at 250 °C). They're less sure in the most crowded states, and at a top that is no saddle. Every site is taken to cover 0.2 nm², to match the calculated one, to ignore its neighbours and to trap each molecule that strikes it while it's empty. Desorption follows from that by detailed balance. “At once” marks a constant over kT/h, about 10¹³ s⁻¹, where this theory fails and no spread is given. A reaction's rate is how fast an unreacted site is converted for good, if that were its only reaction. A product can fall back until its by-product leaves, or until a further step uses it up, which is assumed to take a second. Only the time that a site spends unreacted is counted, so a rate can exceed that step's. A layer's group that leaves as a molecule counts as lost only once it's in the gas. An H atom that splits off an arriving molecule on a metal is assumed not to return. The rate includes the wait for a molecule, so it can't exceed the collisions, and methods that all reach that limit may still differ on the barrier. Tunnelling, other conformers and a weakly bound molecule's free gliding are left out, so the spread isn't the whole error. These are single steps on an ideal face, and not rates of growth.", "celsius": [150, 250, 350], "pressures_Pa": {"precursor": 10, "inhibitor": 100, "co-reactant": 100}}, "surfaces": {"Cu(111)": {"is": "bare Cu(111)", "work_function_eV": {"r²SCAN+rVV10": 4.93}}, "SiO₂": {"is": "amorphous SiO₂ with 4.1 OH per nm²", "note": "This is one patch of 1.5 nm² of one glass, whose sites differ from each other and from other patches'. It has strained small rings, and hollows about 5 Å deep.", "slab's_band_edges_from_the_vacuum_eV": {"r²SCAN+rVV10": {"highest_filled": -8.15, "lowest_empty": -1.93}, "HSE06-D3(BJ)": {"highest_filled": -9.09, "lowest_empty": -1.75}}}}, "precursor_on_the_clean_surfaces": {"Cu(111)": {"cell": "0.88 nm², 64 atoms before the gas, 4×4 k-points and 510 eV", "whole_molecule": {"held_by": "2 bonds between its Hf and the face's Cu and 4 bonds between its Cl and the face's Cu", "shortest_distances_Å": {"its Hf to the face's Cu": 2.65, "its Cl to the face's Cu": 2.46}, "its_most_stretched_bond": "Hf–Cl, by 10%", "bader_charge_of_the_bound_molecule_e": -0.16, "binding_energy_eV": {"r²SCAN+rVV10": -1.17, "rev-vdW-DF2": -0.66, "optB88-vdW": -0.73, "spread": "0.51 eV (44%)"}, "vibrations": "calculated", "desorption": {"log10_prefactor_per_second_at_250_C": 17.7, "log10_rate_constant_per_second": {"r²SCAN+rVV10": [5.0, 7.5, 9.1], "rev-vdW-DF2": [11.0, 12.3, "at once"], "optB88-vdW": [10.2, 11.7, 12.6], "spread": [6.0, 4.8, null]}}}, "fastest_reaction_by_r²SCAN+rVV10_at_250_C": {"equation": "HfCpCl₃ → Hf(C₅H₅)Cl₂* + Cl*", "doubts": ["Some of these results are doubtful; see the notes after them."], "sort": "scission of its Hf–Cl bond", "lengths_at_its_top_Å": {"Hf–Cl, parting": 2.96}, "bader_charge_of_the_gas's_atoms_at_its_end_e": -0.2, "barrier_eV": {"r²SCAN+rVV10": 0.08, "rev-vdW-DF2": 0.09, "optB88-vdW": 0.09, "spread": "0.01 eV"}, "top_eV": {"r²SCAN+rVV10": -1.09, "rev-vdW-DF2": -0.57, "optB88-vdW": -0.64, "spread": "0.52 eV (48%)"}, "reaction_energy_eV": {"r²SCAN+rVV10": -1.33, "rev-vdW-DF2": -0.76, "optB88-vdW": -0.83, "spread": "0.57 eV (43%)"}, "vibrations": "calculated", "log10_prefactor_per_second_at_250_C": 12.6, "notes_on_the_results": {"doubts": ["By r²SCAN+rVV10 at 250 °C its product mostly falls back, so its rate rests on the assumed further step, and would be higher if that is quicker, as when its parts move apart on the metal or one of them desorbs."]}}, "log10_rate_of_the_fastest_reaction_per_site_per_second": {"r²SCAN+rVV10": [1.2, -1.6, -3.5], "rev-vdW-DF2": [-5.5, -7.1, -8.1], "optB88-vdW": [-4.8, -6.5, -7.6], "spread": [6.7, 5.5, 4.6]}, "other_reactions": [{"equation": "HfCpCl₃ → HfCl₃* + C₅H₅*", "r²SCAN+rVV10": {"top_eV": -0.15, "reaction_energy_eV": -1.06}, "notes_on_the_results": {"doubts": ["At 250 °C its product mostly falls back."]}}]}, "SiO₂": {"cell": "1.45 nm², 101 atoms before the gas, 1×1 k-points and 540 eV", "whole_molecule": {"held_by": "2 bonds between its Hf and the face's O and 3 hydrogen bonds between its Cl and the face's H", "shortest_distances_Å": {"its Hf to the face's O": 2.35, "its Cl to the face's H": 2.23}, "its_most_stretched_bond": "Hf–Cl, by 6%", "bader_charge_of_the_bound_molecule_e": -0.01, "binding_energy_eV": {"r²SCAN+rVV10": -1.14, "rev-vdW-DF2": -0.85, "optB88-vdW": -1.12, "HSE06-D3(BJ)": -1.18, "ωB97M-V": -1.29, "spread": "0.44 eV (39%)"}, "vibrations": "calculated", "desorption": {"log10_prefactor_per_second_at_250_C": 19.0, "log10_rate_constant_per_second": {"r²SCAN+rVV10": [6.9, 9.2, 10.8], "rev-vdW-DF2": [10.3, 12.0, "at once"], "optB88-vdW": [7.1, 9.4, 10.9], "HSE06-D3(BJ)": [6.4, 8.8, 10.5], "ωB97M-V": [5.1, 7.8, 9.6], "spread": [5.2, 4.2, null]}}}, "fastest_reaction_by_r²SCAN+rVV10_at_250_C": {"equation": "O–H* + HfCpCl₃ → O–Hf(C₅H₅)Cl₂* + HCl", "doubts": ["Some of these results are doubtful; see the notes after them."], "sort": "exchange of its Cl with the face's O–H", "lengths_at_its_top_Å": {"O–H, parting": 1.41, "H–Cl, forming": 1.41, "Hf–O, forming": 2.04}, "barrier_eV": {"r²SCAN+rVV10": 0.72, "rev-vdW-DF2": 0.53, "optB88-vdW": 0.58, "HSE06-D3(BJ)": 0.67, "ωB97M-V": 0.94, "spread": "0.41 eV (57%)"}, "top_eV": {"r²SCAN+rVV10": -0.41, "rev-vdW-DF2": -0.32, "optB88-vdW": -0.54, "HSE06-D3(BJ)": -0.5, "ωB97M-V": -0.35, "spread": "0.22 eV (54%)"}, "reaction_energy_with_the_by_product_in_the_gas_eV": {"r²SCAN+rVV10": -0.43, "rev-vdW-DF2": -0.41, "optB88-vdW": -0.58, "HSE06-D3(BJ)": -0.58, "ωB97M-V": -0.48, "spread": "0.17 eV (40%)"}, "desorption_barrier_of_the_by_product_eV": {"r²SCAN+rVV10": 0.35, "rev-vdW-DF2": 0.31, "optB88-vdW": 0.39, "HSE06-D3(BJ)": 0.37, "ωB97M-V": 0.34, "spread": "0.08 eV (23%)"}, "vibrations": "calculated", "log10_prefactor_per_second_at_250_C": 12.6, "notes_on_the_results": {"doubts": ["Another proposed path, which might be lower, came to nothing in DFT.", "A path with a saddle 0.38 eV lower was passed over, for its poorer product or its other stages."]}}, "log10_rate_of_the_fastest_reaction_per_site_per_second": {"r²SCAN+rVV10": [2.9, 1.9, 1.2], "rev-vdW-DF2": [1.9, 1.0, 0.5], "optB88-vdW": [4.0, 3.1, 2.3], "HSE06-D3(BJ)": [3.8, 2.7, 1.9], "ωB97M-V": [2.1, 1.3, 0.7], "spread": [2.1, 2.1, 1.8]}, "other_reactions": [{"equation": "O–H* + HfCpCl₃ → O–HfCl₃* + CpH", "r²SCAN+rVV10": {"top_eV": -0.02, "reaction_energy_with_the_by_product_in_the_gas_eV": -0.46}, "notes_on_the_results": {"doubts": ["A neighbouring proton served, and at the path's end its group hasn't got the reacting group's own in return."]}}]}}, "inhibitor_on_the_clean_surfaces": {"Cu(111)": {"cell": "0.88 nm², 64 atoms before the gas, 4×4 k-points and 510 eV", "whole_molecule": {"held_by": "no bond or hydrogen bond, going by distances", "shortest_distances_Å": {"its N to the face's Cu": 2.36}, "its_most_stretched_bond": "Si–N, by 4%", "bader_charge_of_the_bound_molecule_e": 0.0, "binding_energy_eV": {"r²SCAN+rVV10": -0.93, "rev-vdW-DF2": -0.66, "optB88-vdW": -0.81, "spread": "0.27 eV (29%)"}, "vibrations": "calculated", "desorption": {"log10_prefactor_per_second_at_250_C": 18.0, "log10_rate_constant_per_second": {"r²SCAN+rVV10": [7.8, 9.7, 11.0], "rev-vdW-DF2": [11.0, 12.4, "at once"], "optB88-vdW": [9.2, 10.9, 12.0], "spread": [3.2, 2.7, null]}}}, "fastest_reaction_by_r²SCAN+rVV10_at_250_C": {"equation": "SiMe₃(NMe₂) → C₅H₁₄NSi* + H*, by C–H scission", "doubts": ["Some of these results are doubtful; see the notes after them."], "sort": "scission of one of its C–H bonds", "lengths_at_its_top_Å": {"C–H, parting": 2.1}, "bader_charge_of_the_gas's_atoms_at_its_end_e": -0.26, "barrier_eV": {"r²SCAN+rVV10": 0.96, "rev-vdW-DF2": 0.87, "optB88-vdW": 0.94, "spread": "0.09 eV (9%)"}, "top_eV": {"r²SCAN+rVV10": 0.03, "rev-vdW-DF2": 0.21, "optB88-vdW": 0.13, "spread": "0.18 eV"}, "reaction_energy_eV": {"r²SCAN+rVV10": -0.37, "rev-vdW-DF2": -0.09, "optB88-vdW": -0.17, "spread": "0.28 eV (76%)"}, "vibrations": "calculated", "log10_prefactor_per_second_at_250_C": 13.2, "notes_on_the_results": {"doubts": ["By r²SCAN+rVV10 at 250 °C its H could return within a second, so its rate holds only if that H is carried off."]}}, "log10_rate_of_the_fastest_reaction_per_site_per_second": {"r²SCAN+rVV10": [0.8, 0.7, 0.7], "rev-vdW-DF2": [-1.3, -1.0, -0.8], "optB88-vdW": [-0.3, -0.2, -0.1], "spread": [2.1, 1.7, 1.5]}, "other_reactions": [{"equation": "SiMe₃(NMe₂) → SiMe₃* + NMe₂*", "r²SCAN+rVV10": {"top_eV": 0.87, "reaction_energy_eV": -0.45}}]}, "SiO₂": {"cell": "1.45 nm², 101 atoms before the gas, 1×1 k-points and 540 eV", "whole_molecule": {"held_by": "1 hydrogen bond between its N and the face's H", "shortest_distances_Å": {"its N to the face's H": 1.61}, "its_most_stretched_bond": "Si–N, by 3%", "bader_charge_of_the_bound_molecule_e": 0.12, "binding_energy_eV": {"r²SCAN+rVV10": -1.08, "rev-vdW-DF2": -1.06, "optB88-vdW": -1.3, "HSE06-D3(BJ)": -1.18, "ωB97M-V": -1.06, "spread": "0.24 eV (22%)"}, "vibrations": "calculated", "desorption": {"log10_prefactor_per_second_at_250_C": 18.4, "log10_rate_constant_per_second": {"r²SCAN+rVV10": [6.5, 8.8, 10.3], "rev-vdW-DF2": [6.8, 9.0, 10.5], "optB88-vdW": [4.0, 6.7, 8.6], "HSE06-D3(BJ)": [5.4, 7.9, 9.6], "ωB97M-V": [6.9, 9.1, 10.6], "spread": [2.9, 2.4, 2.0]}}}, "fastest_reaction_by_r²SCAN+rVV10_at_250_C": {"equation": "O–H* + SiMe₃(NMe₂) → O–SiMe₃* + HNMe₂", "doubts": ["Some of these results are doubtful; see the notes after them."], "sort": "exchange of its NMe₂ with the face's O–H", "lengths_at_its_top_Å": {"O–H, parting": 2.16, "H–N, forming": 1.02, "Si–O, forming": 1.93}, "barrier_eV": {"r²SCAN+rVV10": 0.45, "rev-vdW-DF2": 0.48, "optB88-vdW": 0.43, "HSE06-D3(BJ)": 0.54, "ωB97M-V": 0.38, "spread": "0.16 eV (36%)"}, "top_eV": {"r²SCAN+rVV10": -0.64, "rev-vdW-DF2": -0.59, "optB88-vdW": -0.87, "HSE06-D3(BJ)": -0.64, "ωB97M-V": -0.68, "spread": "0.28 eV (44%)"}, "reaction_energy_with_the_by_product_in_the_gas_eV": {"r²SCAN+rVV10": -0.99, "rev-vdW-DF2": -0.92, "optB88-vdW": -1.02, "HSE06-D3(BJ)": -1.01, "ωB97M-V": -1.0, "spread": "0.10 eV (10%)"}, "desorption_barrier_of_the_by_product_eV": {"r²SCAN+rVV10": 0.51, "rev-vdW-DF2": 0.47, "optB88-vdW": 0.66, "HSE06-D3(BJ)": 0.54, "ωB97M-V": 0.54, "spread": "0.19 eV (37%)"}, "vibrations": "calculated", "log10_prefactor_per_second_at_250_C": 12.1, "notes_on_the_results": {"doubts": ["An approximate top stands in for its transition state, so its rate is rough.", "Its top is a saddle that a separate search of ours found, and wasn't converged again here."]}}, "log10_rate_of_the_fastest_reaction_per_site_per_second": {"r²SCAN+rVV10": [4.4, 3.3, 2.6], "rev-vdW-DF2": [3.8, 2.8, 2.2], "optB88-vdW": [5.2, 5.1, 4.4], "HSE06-D3(BJ)": [4.1, 3.3, 2.6], "ωB97M-V": [4.8, 3.7, 2.9], "spread": [1.4, 2.3, 2.2]}}}, "inhibitor_layers": {"Cu(111)": {"form": "a layer of SiC₅H₁₄N from SiMe₃(NMe₂), held by C–Cu bonds (SiMe₃(NMe₂) → SiC₅H₁₄N* + ½ H₂)", "height_Å": 6.2, "bonds_to_the_face": {"C–Cu": {"for_each_molecule": 1.5, "mean_Å": 2.17}, "N–Cu": {"for_each_molecule": 0.2, "mean_Å": 2.19}}, "share_of_the_face_hidden_from_above": 0.98, "widest_opening_from_above_Å": 0.5, "widest_opening_with_one_missing_Å": 5.2, "energy_of_adding_the_first_eV": {"r²SCAN+rVV10": -0.1, "rev-vdW-DF2": 0.21, "optB88-vdW": 0.15, "spread": "0.31 eV (310%)"}, "notes_on_the_results": {"doubts": ["By r²SCAN+rVV10 this form wouldn't be taken up in 100 s at 100 Pa and then stay for a second, between 100 and 300 °C, so the layer may not form.", "At 200 °C, with the inhibitor at 100 Pa and what it gives off at 0.1 Pa, this layer's free energy is about 2.2 eV a cell above that of the clean face, by r²SCAN+rVV10 and a lone molecule's thermal terms. So it would fill only with more of the inhibitor, or less of that gas."]}}, "SiO₂": {"form": "a layer of SiC₃H₉ from SiMe₃(NMe₂), held by Si–O bonds, in place of some of the face's H (SiMe₃(NMe₂) + H* → SiC₃H₉* + C₂H₇N)", "molecules_in_the_cell": 4, "molecules_per_nm2": 2.8, "height_Å": 3.1, "bonds_to_the_face": {"Si–O": {"for_each_molecule": 1.0, "mean_Å": 1.67}}, "share_of_the_face_hidden_from_above": 0.79, "widest_opening_from_above_Å": 3.2, "widest_opening_with_one_missing_Å": 5.1, "face's_protons_left_in_the_cell": {"O–H": 2}, "energy_of_adding_the_first_eV": {"r²SCAN+rVV10": -1.06, "rev-vdW-DF2": -0.97, "optB88-vdW": -1.11, "HSE06-D3(BJ)": -1.12, "ωB97M-V": -1.06, "spread": "0.15 eV (14%)"}, "loss_by_heat": {"equation": "C₃H₉OSi* + H* → C₃H₁₀OSi", "doubts": ["Some of these results are doubtful; see the notes after them."], "top_eV": {"r²SCAN+rVV10": 1.49, "rev-vdW-DF2": 1.39, "optB88-vdW": 1.46, "HSE06-D3(BJ)": 1.59, "ωB97M-V": 1.52, "spread": "0.20 eV (13%)"}, "reaction_energy_with_the_by_product_in_the_gas_eV": {"r²SCAN+rVV10": 2.16, "rev-vdW-DF2": 1.95, "optB88-vdW": 2.21, "HSE06-D3(BJ)": 2.31, "ωB97M-V": 2.17, "spread": "0.36 eV (17%)"}, "vibrations": "calculated and estimated", "log10_rate_per_molecule_per_second": {"r²SCAN+rVV10": [-5.6, -1.4, 1.1], "rev-vdW-DF2": [-3.7, -0.4, 1.9], "optB88-vdW": [-6.0, -1.5, 1.2], "HSE06-D3(BJ)": [-7.2, -2.5, 0.2], "ωB97M-V": [-5.7, -1.7, 0.8], "spread": [3.5, 2.1, 1.7]}, "notes_on_the_results": {"doubts": ["Its top has no imaginary vibration among the atoms that were moved, so it's very flat, or needs more of the face to move.", "A path with a saddle 0.28 eV lower was passed over, for its poorer product or its other stages.", "The step C₃H₉OSi* + H* → C₃H₁₀OSi uses up a cell's 2 remaining acidic H, so by itself it can take at most 2 of its 4 molecules, and only thins the layer.", "The layer is crowded, in that its weakest molecule gains 0.4 eV less than a lone one in r²SCAN+rVV10. Any one molecule's loss can relieve that, so a fast loss may only thin the layer."]}}, "loss_by_H₂O": {"equation": "C₃H₉Si* + H₂O → C₃H₁₀OSi + H*", "doubts": ["Some of these results are doubtful; see the notes after them."], "top_eV": {"rev-vdW-DF2": 1.15, "HSE06-D3(BJ)": 1.27, "ωB97M-V": 1.22}, "reaction_energy_with_the_by_product_in_the_gas_eV": {"rev-vdW-DF2": 0.29, "optB88-vdW": 0.51, "HSE06-D3(BJ)": 0.46, "ωB97M-V": 0.45}, "vibrations": "calculated", "log10_rate_per_molecule_per_second": {"rev-vdW-DF2": [-12.5, -9.8], "HSE06-D3(BJ)": [-14.0, -11.0, -9.0], "ωB97M-V": [-13.4, -10.5, -8.6]}, "notes_on_the_results": {"doubts": ["The layer is crowded, in that its weakest molecule gains 0.4 eV less than a lone one in r²SCAN+rVV10. Any one molecule's loss can relieve that, so a fast loss may only thin the layer."]}}}}, "precursor_on_a_full_layer": {"Cu(111)": "It wasn't calculated, since this layer isn't shown to stay at any of these temperatures, by any of the methods.", "SiO₂": {"note": "These take the layer as given, though r²SCAN+rVV10 doesn't show it to stay at 350 °C.", "cell": "1.45 nm², with 149 atoms in the slab and its layer, 1×1 k-points and a cutoff of 540 eV", "whole_molecule": {"held_by": "no bond or hydrogen bond, going by distances", "shortest_distances_Å": {"its Cl to an inhibitor's H": 2.91}, "height_of_its_Hf_above_the_undisturbed_layer's_highest_heavy_atom_Å": 1.9, "bader_charge_of_the_bound_molecule_e": 0.0, "binding_energy_eV": {"r²SCAN+rVV10": -0.57, "rev-vdW-DF2": -0.49, "optB88-vdW": -0.76, "HSE06-D3(BJ)": -0.66, "ωB97M-V": -0.69, "spread": "0.27 eV (47%)"}, "vibrations": "estimated", "desorption": {"log10_rate_constant_per_second": {"r²SCAN+rVV10": [12.3, "at once", "at once"], "rev-vdW-DF2": ["at once", "at once", "at once"], "optB88-vdW": [10.0, 11.5, 12.5], "HSE06-D3(BJ)": [11.3, 12.5, "at once"], "ωB97M-V": [10.9, 12.3, "at once"]}}}, "fastest_reaction_by_r²SCAN+rVV10_at_250_C": {"equation": "O–[C₃H₉Si]* + HfCpCl₃ → O–Hf(C₅H₅)Cl₂* + [C₃H₉Si]Cl, where the inhibitor's group is in square brackets", "sort": "an attack across the Si–O bond that anchors the inhibitor", "lengths_at_its_top_Å": {"Si–O, parting": 2.37, "Si–Cl, forming": 2.55, "Hf–O, forming": 2.15}, "barrier_eV": {"r²SCAN+rVV10": 2.0, "rev-vdW-DF2": 2.01, "optB88-vdW": 1.93, "HSE06-D3(BJ)": 2.05, "ωB97M-V": 1.85, "spread": "0.20 eV (10%)"}, "top_eV": {"r²SCAN+rVV10": 1.43, "rev-vdW-DF2": 1.52, "optB88-vdW": 1.17, "HSE06-D3(BJ)": 1.4, "ωB97M-V": 1.17, "spread": "0.35 eV (24%)"}, "vibrations": "estimated", "log10_prefactor_per_second_at_250_C": 11.6}, "log10_rate_of_the_fastest_reaction_per_site_per_second": {"r²SCAN+rVV10": [-20.1, -16.8, -14.4], "rev-vdW-DF2": [-21.2, -17.6, -15.2], "optB88-vdW": [-17.0, -14.2, -12.3], "HSE06-D3(BJ)": [-19.7, -16.4, -14.1], "ωB97M-V": [-17.0, -14.2, -12.3], "spread": [4.2, 3.4, 2.9]}, "other_reactions": [{"equation": "O–H* + HfCpCl₃ → O–Hf(C₅H₅)Cl₂* + HCl", "r²SCAN+rVV10": {"top_eV": 1.59}}, {"equation": "O–H* + HfCpCl₃ → O–HfCl₃* + CpH", "doubts": ["Its way in between the inhibitors wasn't followed all the way from the gas, and may have a higher point."], "r²SCAN+rVV10": {"top_eV": 2.27}}]}}, "precursor_on_a_layer_with_one_molecule_missing": {"Cu(111)": "It wasn't calculated, since this layer isn't shown to stay at any of these temperatures, by any of the methods.", "SiO₂": {"note": "These take the layer as given, though r²SCAN+rVV10 doesn't show it to stay at 350 °C.", "cell": "1.45 nm², with 137 atoms in the slab and its layer, 1×1 k-points and a cutoff of 540 eV", "whole_molecule": {"held_by": "no bond or hydrogen bond, going by distances", "shortest_distances_Å": {"its Cl to the face's Si": 3.58}, "height_of_its_Hf_above_the_undisturbed_layer's_highest_heavy_atom_Å": 0.9, "bader_charge_of_the_bound_molecule_e": 0.01, "binding_energy_eV": {"r²SCAN+rVV10": -0.75, "rev-vdW-DF2": -0.68, "optB88-vdW": -0.97, "HSE06-D3(BJ)": -0.87, "ωB97M-V": -0.84, "spread": "0.29 eV (39%)"}, "vibrations": "estimated", "desorption": {"log10_prefactor_per_second_at_250_C": 17.8, "log10_rate_constant_per_second": {"r²SCAN+rVV10": [10.2, 11.7, 12.6], "rev-vdW-DF2": [11.0, 12.3, "at once"], "optB88-vdW": [7.6, 9.5, 10.8], "HSE06-D3(BJ)": [8.7, 10.4, 11.6], "ωB97M-V": [9.0, 10.7, 11.8], "spread": [3.4, 2.8, null]}}}, "fastest_reaction_by_r²SCAN+rVV10_at_250_C": {"equation": "O–H* + HfCpCl₃ → O–Hf(C₅H₅)Cl₂* + HCl", "sort": "exchange of its Cl with the face's O–H", "lengths_at_its_top_Å": {"O–H, parting": 1.5, "H–Cl, forming": 1.39, "Hf–O, forming": 2.07}, "barrier_eV": {"r²SCAN+rVV10": 0.78, "rev-vdW-DF2": 0.81, "optB88-vdW": 0.79, "HSE06-D3(BJ)": 0.83, "ωB97M-V": 0.79, "spread": "0.05 eV (6%)"}, "top_eV": {"r²SCAN+rVV10": 0.03, "rev-vdW-DF2": 0.13, "optB88-vdW": -0.18, "HSE06-D3(BJ)": -0.04, "ωB97M-V": -0.05, "spread": "0.31 eV"}, "reaction_energy_with_the_by_product_in_the_gas_eV": {"r²SCAN+rVV10": 0.08, "rev-vdW-DF2": 0.13, "optB88-vdW": -0.14, "HSE06-D3(BJ)": -0.04, "ωB97M-V": -0.1, "spread": "0.27 eV"}, "desorption_barrier_of_the_by_product_eV": {"r²SCAN+rVV10": 0.29, "rev-vdW-DF2": 0.21, "optB88-vdW": 0.25, "HSE06-D3(BJ)": 0.24, "ωB97M-V": 0.2, "spread": "0.09 eV (31%)"}, "vibrations": "calculated and estimated", "log10_prefactor_per_second_at_250_C": 12.0}, "log10_rate_of_the_fastest_reaction_per_site_per_second": {"r²SCAN+rVV10": [-1.9, -1.9, -1.9], "rev-vdW-DF2": [-3.1, -2.9, -2.7], "optB88-vdW": [0.5, 0.1, -0.2], "HSE06-D3(BJ)": [-1.1, -1.2, -1.3], "ωB97M-V": [-0.9, -1.1, -1.2], "spread": [3.6, 3.0, 2.5]}, "other_reactions": [{"equation": "O–H* + HfCpCl₃ → O–HfCl₃* + CpH", "r²SCAN+rVV10": {"top_eV": 0.71, "reaction_energy_with_the_by_product_in_the_gas_eV": 0.09}}, {"equation": "O–[C₃H₉Si]* + HfCpCl₃ → O–Hf(C₅H₅)Cl₂* + [C₃H₉Si]Cl, where the inhibitor's group is in square brackets", "r²SCAN+rVV10": {"top_eV": 1.14, "reaction_energy_with_the_by_product_in_the_gas_eV": -0.17}}]}}, "comparison": {"about": "These are calculated steps on ideal slabs, and no forecast of whether or where a film grows, even where the methods agree. A rule that we built on such steps called 22 of 50 published cases of selective deposition rightly (44%), where always saying “no selectivity” gets 25. What follows comes from the same states as the rates above. The precursor's uptake is how often an empty site gains it for at least a second. Where the bound molecule stays that long, every collision is assumed to count, less any that a calculated saddle before that state turns back. Otherwise it's the collisions times the chance of its likeliest reaction that leaves its central atom there. It has a range where a product can fall back or carry that atom off, or where the whole molecule, if it ignored its neighbours, would fill most sites but leaves within a second, as the further step that uses that state up takes a second or no time. Where r²SCAN+rVV10 has a by-product leave within that second, its calculated exit is the further step, and gives no range. By our own criterion the inhibitor stays where a lone molecule takes the layer's form within 100 s at 100 Pa, and then can't return to the gas within a second. A form that loses an H to a metal, or an acidic one to a bare metallic nitride's N or a metal's adsorbed O (whose hop to the metal is assumed), stays instead unless it's over 0.2 eV uphill in free energy, with that H adsorbed or gone as H₂ at 0.1 Pa, and always where we lack the H's energy. The layer is then taken to be complete, unless heat removes one of its molecules, or takes one over the top of a scission on a metal (other than a β hydrogen's), within a second, which may only thin it, and the precursor then has no rate. Nor has it where a form that wouldn't last crosses such a top, or loses one of two fragments other than H, sooner than it returns to the gas. Otherwise, where no form stays the surface is taken to be clean, though a few molecules may still break there, and where only another form does, whose layer wasn't calculated, the precursor has no rate. A layer is full by our own cut-off on what a further molecule gains, and a missing molecule's site is as it was before the inhibitor came. Further bonds, cross-links and reactions of a molecule's leftover ligands are left out, and only a few sorts of loss were searched. A form that has given off a by-product is assumed not to return, though on a hydroxylated oxide it might, by taking a neighbouring OH's proton.", "the_inhibitor's_fate": {"Cu(111)": {"r²SCAN+rVV10": ["doesn't stay", "doesn't stay", "doesn't stay"], "rev-vdW-DF2": ["doesn't stay", "doesn't stay", "doesn't stay"], "optB88-vdW": ["doesn't stay", "doesn't stay", "doesn't stay"]}, "SiO₂": {"r²SCAN+rVV10": ["stays", "stays", "is thinned by heat"], "rev-vdW-DF2": ["stays", "stays", "is thinned by heat"], "optB88-vdW": ["stays", "stays", "is thinned by heat"], "HSE06-D3(BJ)": ["stays", "stays", "is thinned by heat"], "ωB97M-V": ["stays", "stays", "is thinned by heat"]}}, "log10_of_the_precursor's_uptake_on_Cu(111)_over_that_on_SiO₂": {"without the inhibitor": {"r²SCAN+rVV10": ["-1.7 to 1.2", "-3.5 to 2.2", "-4.8 to 2.8"], "rev-vdW-DF2": ["-7.4 to 2.1", "-8.1 to 2.4", "-8.6 to 2.3"], "optB88-vdW": ["-8.7 to 0.1", "-9.6 to 0.7", "-9.9 to 1.0"], "spread": [7.0, 6.1, 5.1]}}, "at_250_C": {"the inhibitor": "By r²SCAN+rVV10, on Cu(111) the inhibitor doesn't stay, and on SiO₂ it stays. On SiO₂ the inhibitor's own barrier is rough, as its top is no saddle. On SiO₂ heat removes a better-held molecule of the layer in very roughly 10^1 s (C₃H₉OSi* + H* → C₃H₁₀OSi, +2.2 eV), but that uses up the acidic H, and so only thins it. What that leaves can differ from the calculated gap. On SiO₂ one more molecule would still lower the free energy, by about 0.5 eV. On SiO₂ our full layer is denser than most measured trimethylsilyl layers on silica, so a real one may block far less.", "without the inhibitor": "By r²SCAN+rVV10, on Cu(111) the precursor is taken up by reacting (HfCpCl₃ → Hf(C₅H₅)Cl₂* + Cl*), at about 10^-2 s⁻¹, or at about 10^4 s⁻¹ if that product, which can fall back, is used up at once. On SiO₂ the precursor is taken up by reacting (O–H* + HfCpCl₃ → O–Hf(C₅H₅)Cl₂* + HCl), at about 10^2 s⁻¹. On SiO₂ that reaction may have an easier way than the one that is given, so the rate may be too low. Its calculated uptake is left undecided between the two by all 3 methods."}}, "run_times": {"about": "Measured hours of all the calculations that this pair draws on, most of which other records share. A card is a GPU.", "programs": ["dft", "dft", "PET-MAD-S 1.6.0", "dft-python", "simple-dftd3 1.7"], "r²SCAN+rVV10": {"core_hours": 960.62, "card_hours": 0.05}, "rev-vdW-DF2": {"core_hours": 65.72}, "optB88-vdW": {"core_hours": 65.02}, "HSE06-D3(BJ)": {"core_hours": 52.42, "card_hours": 0.13}, "ωB97M-V": {"core_hours": 163.67, "card_hours": 0.24}, "searches, and other runs": {"core_hours": 475.93, "card_hours": 0.22}}}